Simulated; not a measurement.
{"formula": "Gd2O3", "space_group": "C2/m", "property": "a calculation that gave no result", "of": {"calculation": "a core-hole calculation", "settings": {"element": "Gd", "functional": "hse06"}}, "method": {"name": "a core-hole calculation in HSE06, for the crystal as relaxed in r²SCAN", "program": "dft"}, "notes": ["The remaining notes are on the crystal's structure and ground state.", "A real form can lie above another if it is made at high pressure or temperature. DFT can also misrank two forms, as r²SCAN puts rutile above anatase, and hcp Co above bcc.", "The gap in r²SCAN is typically 20 to 30% too narrow, by our tests.", "r²SCAN can choose the wrong magnetic order, or give one to a crystal that really has none."], "caution": "The crystal's structure or ground state is in some doubt; see the notes after the results.", "structure": {"cell": {"a": 14.123, "b": 3.563, "c": 8.756, "beta": 100.09}, "sites": [["Gd", "4i", 0.1349, 0, 0.4883], ["Gd", "4i", 0.1905, 0, 0.1377], ["Gd", "4i", 0.4669, 0, 0.1871], ["O", "2a", 0, 0, 0], ["O", "4i", 0.0281, 0, 0.6565], ["O", "4i", 0.2954, 0, 0.3754], ["O", "4i", 0.3249, 0, 0.0288], ["O", "4i", 0.3719, 0, 0.7165]], "relaxed_in": "r²SCAN", "starting_structure": "a calculated one from the Materials Project"}, "ground_state": {"method": "r²SCAN", "program": "dft", "energy_above_hull_meV_per_atom": 21, "magnetic_order": "antiferromagnetic"}, "notes_on_the_results": {"notes": ["The supercell needed more memory than a run is given here.", "The remaining notes are on the crystal's structure and ground state.", "The crystal lies 21 meV per atom above another structure of this formula, a measured one (COD 4004084) in space group Ia-3."]}, "run_times": {"this_calculation": ["HSE06 single point (30 atoms, 12 k-points, spin-polarised): 33 s on 16 vCPUs (AMD EPYC).", "PBEsol DFPT permittivity and Born charges with their ground state (30 atoms, 24 k-points, 64-point k-mesh for the field's response in a reduced basis, spin-polarised): 4.6 min on 16 vCPUs (AMD EPYC).", "pydefect, image-charge correction: 2 s on 4 vCPUs (AMD EPYC).", "HSE06 ΔSCF core-level binding energy from a ground state and a core-hole run, out of memory (90 atoms, 4 k-points, spin-polarised): 21 s on 32 vCPUs (AMD EPYC).", "Together these used 93 vCPU-minutes."]}}